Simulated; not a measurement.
{"subject": "InGaZnO₄ with Y on 6.25% of the In sites (7.7×10²⁰ cm⁻³)", "series": ["Dopants on 6.25% of the In sites of InGaZnO₄ (7.7×10²⁰ cm⁻³)", "Y on In in InGaZnO₄"], "host": {"name": "InGaZnO₄", "space_group": "R3m", "conventional_vectors_ang": {"a": [-1.655, 2.867, 0.0], "b": [3.311, 0.0, 0.0], "c": [0.0, 0.0, -25.765]}, "about": "Its lattice was relaxed beforehand in our DFT code, with r²SCAN. It's a crystal with its Ga and Zn in separate layers. Real IGZO has those mixed, and in transistors is mostly amorphous.", "conduction_edge_at": "Γ", "valence_edge_at": "0.33 of the way from Γ to Z"}, "cell": {"about": "One neutral dopant in a periodic cell with the undoped lattice, so the dopants form an ordered array, all of them substitutional, with no pairs, clusters or compensating defects. It doesn't show whether so much can be dissolved, or how much of it would be active in a real sample. In particular, one neutral dopant can't form a negative DX centre by taking another's electron.", "formula": "Zn16In15Ga16O64Y", "nearest_dopants_apart_ang": 11.5, "vectors_ang": [[-6.621, 3.823, 8.588], [6.621, 3.823, 8.588], [0.0, 7.646, -8.588]]}, "structure": {"method": "r²SCAN in VASP 6.6.1 (our patched build), on a k-mesh of 3×3×3, through Γ, with our own optimiser. PBEsol first relaxed 6 starts with no symmetry in a cell of 63 atoms: the dopant on its site, with its neighbours moved out or in, with a bond broken in either of two ways, and shaken. r²SCAN then relaxed the lowest few there, each with the symmetry that it nearly had, and the best once more with no symmetry and a bond stretched. The lowest, and up to three others that might be lower at this concentration, were then relaxed in this cell. A form with less symmetry is taken only if it's lower by about 0.03 eV. In r²SCAN, a dopant whose valence differs from the replaced atom's began with a moment, and unless one is given lost it, or was lower without it. A hybrid's own relaxation, which wasn't run, might trap a carrier that this leaves free.", "site": "In site, beside 6 O", "point_group": "3m", "keeps_the_site's_symmetry": true, "dopant's_move_ang": 0.16, "bonds_ang": ["O 2.252", "O 2.252", "O 2.252", "O 2.288", "O 2.288", "O 2.288"], "the_replaced_atom's_bonds_ang": ["O 2.185", "O 2.185", "O 2.185", "O 2.191", "O 2.191", "O 2.191"], "atoms_near_the_dopant_ang": ["Y 0.000 0.000 0.000", "O 1.775 -1.025 -0.934", "O 0.000 2.050 -0.934", "O -1.775 -1.025 -0.933", "O 1.685 0.973 1.204", "O 0.000 -1.946 1.204", "O -1.685 0.973 1.204", "O 0.000 0.000 -2.676", "In 1.670 2.893 0.180", "In -1.670 2.893 0.180", "In 3.341 0.000 0.180", "In -1.671 -2.893 0.179", "In -3.341 0.000 0.180", "In 1.671 -2.893 0.179", "Ga 1.677 -0.968 -2.865", "Ga 0.000 1.937 -2.865", "Ga -1.677 -0.969 -2.865", "Zn 1.657 0.956 3.166", "Zn 0.000 -1.913 3.166", "Zn -1.657 0.956 3.166", "O 0.000 0.000 3.740", "O 3.306 1.909 -0.917", "O 0.000 -3.817 -0.916", "O -3.306 1.909 -0.916", "O 3.326 -1.920 1.229", "O 0.000 3.840 1.229", "O -3.326 -1.920 1.229"]}, "lattice_strain": {"method": "r²SCAN in VASP 6.6.1 (our patched build): the doped cell's stress, less the undoped cell's and corrected for the plane waves' cutoff and the forces left on its atoms, over the host's stiffness. This is the strain that would free the cell, to first order, averaged over the dopant's orientations. It includes the free carriers' own effect. The bands below are at the undoped lattice, and the gap's further change is the undoped host's under this strain, in r²SCAN.", "known_error": "Against measured lattices, for 17 dopants in Si, Ge, diamond, GaAs, GaSb and two oxides, the median error in the strain over the dopants' density was 0.25 Å³, or 9%, with every sign right, which passed our check. In those oxides, Nb's in SrTiO₃ was 1% too large, and Sn's in In₂O₃ 37% too small. It has no layered host.", "mean_linear_strain_percent": 0.105, "by_axis_percent": {"across c": 0.221, "along c": -0.127}, "linear_strain_over_the_dopants'_density_ang3": 1.37, "gap's_further_change_eV": -0.006}, "bands": {"method": "Each method is a self-consistent run in VASP 6.6.1 (our patched build) on the structure above, with a Gaussian smearing of 0.08 eV and no spin–orbit coupling. Our own script unfolds its orbitals by projecting them on the host's Bloch states. A doped cell's band edge is where most of the weight of the host's edge state has gone, so the dopant's own states may lie in the gap beyond it. Where the dopant splits degenerate states, an edge or valley is the mean of those that fold onto one k-point of the cell. Changes are from the same cell with no dopant, and an edge's own shift is against the mean potential at the cores of the host's atoms beyond the dopant's neighbours. A share on an atom is that of the weight within all the atoms' spheres. Carriers count as free where over half of their orbital (or 35%, if that gives a whole number of them) lies on the host's few states nearest the edge, or nearly all on its nearest dozen, and the edge itself holds some. Two filled orbitals that share one such state evenly count as one. The plane waves reach 430 eV, with the PAW files Ga_d_GW, In_d_GW, O_GW, Y_sv and Zn_GW. The array folds host states near the conduction edge onto each other, and the dopant's self-consistent potential mixes them. The scattering potential is the root-mean-square matrix element between those that first become nearly level, about 1.09 eV from the edge and 0.60 Å⁻¹ apart, times the cell's volume. Where a second band is nearly level at the same wavevector, the mean includes the element with it too, which may be zero by symmetry. In the Born approximation the rate of scattering between them goes as its square. It isn't a mobility, and says nothing of scattering between other states. It's left out where the dopant mixes them strongly with further levels.", "known_error": "For 11 isovalent dopants in tetrahedral hosts and In₂O₃, HSE06's change of gap, with the lattice free, always had the measured sign, and a median error of 0.02 eV, or 18% (15 to 34% in the meta-GGAs). It missed our check on the differences between one host's dopants. In our tests on F in ZnO and Al in Si, a cutoff of 620 eV with finer grids moved the meta-GGAs' change of gap, Fermi level and mass by at most 1%. For Al in 54 atoms of Si, a finer k-mesh moved HSE06's by 3%, 1% and under 1%. The array's shape matters. For 147 dopants in two shapes of cell, scaled to one concentration, r²SCAN's change of gap differed by a median of 0.012 eV (28% of it), and for one in ten by over 0.04 eV, or more than its own size. ", "r²SCAN, a meta-GGA": {"k_mesh": "3×3×3, through Γ", "spin": "It was run without spin.", "outcome": "It gives no free carriers.", "undoped_gap_eV": 1.746, "gap_change_eV": 0.08, "conduction_edge": {"shift_eV": 0.078, "weight_kept_percent": 97, "on_the_dopant_percent": 0.5}, "valence_edge": {"shift_eV": -0.002, "weight_kept_percent": 99, "on_the_dopant_percent": 0.1}, "gap_between_the_cell's_filled_and_empty_bands_at_the_k_points_run_eV": 1.825, "conduction_band_at_the_level_that_one_electron_for_each_dopant_would_reach": {"slope_over_the_undoped_band's": 1.01, "with_only_the_seven_nearest_put_down_to_the_array": 1.0, "with_the_array's_own_slowing": 0.99, "weight_kept_percent": 97, "on_the_dopant_percent": 0.4, "on_the_replaced_atom_when_undoped_percent": 1.8}, "scattering_potential_for_electrons_eV_ang3": 38.0}, "TASK, a meta-GGA made for band gaps": {"k_mesh": "3×3×3, through Γ", "spin": "It was run without spin.", "outcome": "It gives no free carriers.", "undoped_gap_eV": 2.672, "gap_change_eV": 0.075, "conduction_edge": {"shift_eV": 0.075, "weight_kept_percent": 97, "on_the_dopant_percent": 0.4}, "valence_edge": {"shift_eV": 0.0, "weight_kept_percent": 99, "on_the_dopant_percent": 0.1}, "gap_between_the_cell's_filled_and_empty_bands_at_the_k_points_run_eV": 2.747, "conduction_band_at_the_level_that_one_electron_for_each_dopant_would_reach": {"slope_over_the_undoped_band's": 1.01, "with_only_the_seven_nearest_put_down_to_the_array": 1.01, "with_the_array's_own_slowing": 0.99, "weight_kept_percent": 97, "on_the_dopant_percent": 0.3, "on_the_replaced_atom_when_undoped_percent": 1.7}, "scattering_potential_for_electrons_eV_ang3": 45.0}, "LAK, a meta-GGA made for gaps and bonding": {"k_mesh": "3×3×3, through Γ", "spin": "It was run without spin.", "outcome": "It gives no free carriers.", "undoped_gap_eV": 1.978, "gap_change_eV": 0.079, "conduction_edge": {"shift_eV": 0.078, "weight_kept_percent": 97, "on_the_dopant_percent": 0.5}, "valence_edge": {"shift_eV": -0.001, "weight_kept_percent": 99, "on_the_dopant_percent": 0.1}, "gap_between_the_cell's_filled_and_empty_bands_at_the_k_points_run_eV": 2.056, "conduction_band_at_the_level_that_one_electron_for_each_dopant_would_reach": {"slope_over_the_undoped_band's": 1.01, "with_only_the_seven_nearest_put_down_to_the_array": 1.0, "with_the_array's_own_slowing": 0.99, "weight_kept_percent": 97, "on_the_dopant_percent": 0.4, "on_the_replaced_atom_when_undoped_percent": 1.8}, "scattering_potential_for_electrons_eV_ang3": 38.0}, "no_result": {"HSE06": "It wasn't run in this cell."}, "agreement": "The methods agree on the number of free carriers. At the undoped lattice the gap widens in r²SCAN, TASK and LAK."}, "run_times": ["PBEsol relaxation of a doped cell in VASP, 6 runs (63 atoms): 293 to 912 s each on 8 vCPUs (AMD EPYC, Intel Xeon).", "r²SCAN relaxation of a doped cell in VASP, 3 runs (63 to 112 atoms): 1,961 to 7,530 s each on 32 vCPUs (AMD EPYC).", "r²SCAN bands of the doped cell in VASP (112 atoms): 1,503 s on 32 vCPUs (AMD EPYC).", "r²SCAN bands of the undoped cell in VASP (112 atoms): 1,329 s on 32 vCPUs (Intel Xeon).", "TASK bands of the doped cell in VASP (112 atoms): 1,980 s on 32 vCPUs (AMD EPYC).", "TASK bands of the undoped cell in VASP (112 atoms): 3,031 s on 32 vCPUs (AMD EPYC).", "LAK bands of the doped cell in VASP (112 atoms): 1,416 s on 32 vCPUs (AMD EPYC).", "LAK bands of the undoped cell in VASP (112 atoms): 1,080 s on 32 vCPUs (Intel Xeon).", "r²SCAN stress of the doped cell in VASP (112 atoms): 2,013 s on 32 vCPUs (AMD EPYC).", "r²SCAN stress of the undoped cell in VASP (112 atoms): 1,818 s on 32 vCPUs (AMD EPYC)."]}